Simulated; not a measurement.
{"step": "N2H4* → 2 NH2*", "covered_by": "acac*, 4 in the cell, or 2.3 a nm²", "abbreviations": {"acac": "acetylacetonate, C5H7O2"}, "face": "Mo(110)", "about": "Part of a network of reactions for the thermal atomic layer deposition of Mo on itself. The slab was cut from the crystal at rev-vdW-DF2's lattice (a = 3.149 Å), and is 6.7 Å thick, with its lowest 50% of atoms held. In rev-vdW-DF2's tests of this slab with Cl, CO and an adatom, a finer k-mesh than the energies' moved an energy of adsorption by up to 0.03 eV (1.5%), a wider cell (where the site was the same) by 0.02 eV (0.8%), and more held layers by 0.02 eV (0.9%), where the percentages are of those energies' mean size. ", "method": "Plane-wave PAW DFT in our DFT code. rev-vdW-DF2 made the structures and vibrations, from starts that learned potentials proposed, and r²SCAN+rVV10, optB88-vdW and RPBE are single points on those structures. optB88-vdW is close kin to rev-vdW-DF2, so their agreement shows little. RPBE has no dispersion, so it binds large fragments too weakly, to the slab and to each other. A star marks what is adsorbed. Energies are electronic, with no zero-point energy unless they say so. PET-MAD ran with D3 dispersion. The slab is Mo100, with its lowest 50 atoms held, in a cell of 1.75 nm² by 25 Å, with a dipole correction. Its k-mesh is 2×2 shifted for structures and 3×3 for energies, which are extrapolated from a Gaussian smearing of 0.2 eV. Each energy had a search for lower electronic states. rev-vdW-DF2's also tested for a magnet, and the other methods have spin only where it found one. In a bond or a structure the slab's atoms are marked (s) and the layer's (l), and z is from the slab's highest atom under the layer alone. Atoms count as bonded within 1.22 times the sum of their covalent radii plus 0.1 Å, and hollows of different stacking aren't told apart. Wavenumbers are with the slab held still, so by the reduced mass the stretch of a bond to one of its atoms is too low, by up to about half where that atom is much the lighter. The layer is held still too, so the stretch of a heavy atom's bond to one of its light atoms can be several times too low. The layer's copies are spectators, and whatever the equation names is added to them. Every structure has that same count, which stay whole on the slab but are arranged anew, and its energy is taken against the layer alone, as its own search arranged it, which needn't be the lowest way. What is added can squeeze the spectators into the rest of a small cell, which can cost more than on a wide face at this coverage. Only a metal atom that is added, bare or in a complex, may bond to spectators, and not if one of its ligands is their like. Any other bond to one counts as another species, and so as another step. Whether such a layer would form, or last at a process's temperature, isn't tested here. Each reactant and product is at its lowest found, in a cell of its own with the whole layer.", "the_layer_alone_in_rev-vdW-DF2": {"copies_by_their_bonds": {"C to 1 Mo (×2); C to 2 Mo; O to 2 Mo (×2)": 3, "C to 2 Mo (×3); O to 2 Mo; O to 3 Mo": 1}}, "search": "The learned potential PET-MAD began 18 scans and 40 guesses with the bonds half made, tried tops in 112 further arrangements of the spectators, and refined the lowest. DFT tried 3 of its lowest paths, and a lower one may exist. Moves between sites, of the spectators too, are taken to be faster than the step.", "known_errors": ["Against 15 barriers of small molecules on Ru, Rh, Ir and NiAl, derived from measurements (three are those of functionals that match molecular beams, one of them RPBE), the mean absolute error was 0.41 eV (46% of the mean size) in rev-vdW-DF2, 0.50 (55%) in r²SCAN+rVV10, 0.35 (39%) in optB88-vdW and 0.16 (18%) in RPBE. On average rev-vdW-DF2 put the 7 from the gas 0.56 eV (77%) too low, the 5 splittings on the surface 0.29 eV (31%) too low and the 3 recombinations 0.28 eV (22%) too high. In rev-vdW-DF2, 29 differences between them of over 0.2 eV (0.87 on average) were 58% off, and 86% had the right sign. So rev-vdW-DF2 missed our pass mark (0.2 eV and 25%, with differences under 50% off and 85% right in sign). RPBE met it. Trends between faces are barely tested. No measured case had a halogen, a precursor or a large ligand, or was on Mo or a silicide.", "That check is of clean faces. Among spectators only two values were checked, water's binding among O on Ru and CO's barrier to burning among O on Rh (with 0.44 of a layer, against the measured 0.5), and the mean absolute error was 0.18 eV (20% of the mean size) in rev-vdW-DF2, 0.33 (37%) in r²SCAN+rVV10, 0.18 (21%) in optB88-vdW and 0.27 (30%) in RPBE. These are too few for a pass.", "A lower arrangement may exist. A fragment that is no step's reactant has seldom had such a start.", "Of 161 random states and tops on covered faces, a search twice as long from another seed found one lower by over 0.1 eV for 29 (18%), by 1.12 eV at most, and only a higher one for 25. It found one for 1 of the 2 that had none.", "In 14 random cases with no spin in the narrower cells, VASP's r²SCAN+rVV10 gave the saddles' heights over their two ends within 0.008 eV of this program's on average (1.0% of their mean size), and 0.04 eV at worst."], "outcome": "The top is a saddle that was converged on DFT's forces, with a negative curvature along its mode. DFT relaxations from its two sides gave the structures before and after it. Those could stop at 0.05 eV/Å, so either may be a shelf and no true minimum.", "top_above_the_reactants_eV": {"covered": {"rev-vdW-DF2": 0.42, "r²SCAN+rVV10": 0.5, "optB88-vdW": 0.37, "RPBE": 0.43, "range": "0.13 eV, 30% of their mean size (0.13 eV without RPBE)"}, "clean": {"rev-vdW-DF2": 0.28, "r²SCAN+rVV10": 0.39, "optB88-vdW": 0.24, "RPBE": 0.27}}, "top_above_the_free_molecule_eV": {"covered": {"rev-vdW-DF2": -1.33, "r²SCAN+rVV10": -1.33, "optB88-vdW": -1.43, "RPBE": -0.16, "range": "1.27 eV, 120% of their mean size (0.10 eV without RPBE)", "signs": "agree"}, "clean": {"rev-vdW-DF2": -1.45, "r²SCAN+rVV10": -1.49, "optB88-vdW": -1.47, "RPBE": -0.64}}, "top_above_the_products_eV": {"covered": {"rev-vdW-DF2": 2.71, "r²SCAN+rVV10": 3.03, "optB88-vdW": 2.62, "RPBE": 2.72, "range": "0.41 eV, 15% of their mean size (0.41 eV without RPBE)"}, "clean": {"rev-vdW-DF2": 2.93, "r²SCAN+rVV10": 3.17, "optB88-vdW": 2.94, "RPBE": 2.84}}, "reaction_energy_eV": {"covered": {"rev-vdW-DF2": -2.3, "r²SCAN+rVV10": -2.52, "optB88-vdW": -2.25, "RPBE": -2.29, "range": "0.27 eV, 12% of their mean size (0.27 eV without RPBE)", "signs": "agree"}, "clean": {"rev-vdW-DF2": -2.65, "r²SCAN+rVV10": -2.78, "optB88-vdW": -2.7, "RPBE": -2.57}}, "rise_of_the_top_from_the_clean_face_eV": {"rev-vdW-DF2": 0.12, "r²SCAN+rVV10": 0.16, "optB88-vdW": 0.04, "RPBE": 0.48, "range": "0.44 eV, 220% of their mean size (0.12 eV without RPBE)", "signs": "agree"}, "rates": {"about": "By transition-state theory, at kT/h over the highest in free energy of the top and the two sides, with no tunnelling, diffusion or count of equivalent paths. Where two fragments meet, a constant is per site, and is to be multiplied by both coverages. The adsorbate's atoms vibrate harmonically on a rigid slab, with imaginary modes and those under 50 cm⁻¹ raised to that, which understates the entropy of what is loosely bound. They leave out the layer's own vibrations and the entropy of its arrangements.", "°C": [200, 300, 400], "forward": {"rev-vdW-DF2_zero_point_change_to_the_top_eV": -0.12, "rev-vdW-DF2_prefactor_over_the_top_at_300_°C_per_s": "1.6e+13", "log10_rate_constant_per_s": {"rev-vdW-DF2": [10.0, 10.6, 11.1], "r²SCAN+rVV10": [9.0, 9.8, 10.4], "optB88-vdW": [10.4, 11.0, 11.4], "RPBE": [9.8, 10.5, 11.0], "range": [1.4, 1.2, 1.0], "range_without_RPBE": [1.4, 1.2, 1.0]}}, "backward": {"rev-vdW-DF2_zero_point_change_to_the_top_eV": 0.01, "rev-vdW-DF2_prefactor_over_the_top_at_300_°C_per_s": "6.4e+12", "log10_rate_constant_per_s": {"rev-vdW-DF2": [-16.2, -11.1, -7.6], "r²SCAN+rVV10": [-19.6, -13.9, -9.9], "optB88-vdW": [-15.3, -10.4, -6.9], "RPBE": [-16.3, -11.2, -7.7], "range": [4.3, 3.5, 3.0], "range_without_RPBE": [4.3, 3.5, 3.0]}}, "from_the_gas": {"about": "Of an ideal gas that is trapped at every collision, and then either leaves or takes this step, on 15 sites a nm². It assumes a free way to where the path begins, which may be a ready hole in the layer, so the real chance may be orders of magnitude lower.", "collisions_per_site_and_s_at_10_Pa": [14000.0, 13000.0, 12000.0], "log10_chance_per_collision_if_the_way_in_is_free": {"rev-vdW-DF2": [0.0, 0.0, 0.0], "r²SCAN+rVV10": [0.0, 0.0, 0.0], "optB88-vdW": [0.0, 0.0, 0.0], "RPBE": [-2.7, -2.9, -3.1], "range": [2.7, 2.9, 3.1], "range_without_RPBE": [0.0, 0.0, 0.0]}}}, "in_rev-vdW-DF2": {"apart": {"N2H4*": "N to 1 Mo (×2)", "NH2*": "N to 2 Mo"}, "along_the_path": {"before": {"eV_against_the_top_on_the_structures_mesh": -0.41, "parting_N1–N4_Å": 1.46, "bonded": "N to 1 Mo (×2)"}, "top": {"eV_against_the_top_on_the_structures_mesh": 0.0, "parting_N1–N4_Å": 1.84, "bonded": "N to 1 Mo (×2)"}, "after": {"eV_against_the_top_on_the_structures_mesh": -2.76, "parting_N1–N4_Å": 2.97, "bonded": "N to 2 Mo (×2)"}}, "at_the_top": {"bonds_to_the_slab_Å": {"N1–Mo(s)": [2.14], "N4–Mo(s)": [2.14]}, "own_bonds_Å": {"N1–H2": 1.03, "N1–H3": 1.02, "N4–H5": 1.02, "N4–H6": 1.03}, "bader_charge_e": -0.17, "bader_charges_e": {"N1": -0.86, "H2": 0.41, "H3": 0.37, "N4": -0.87, "H5": 0.37, "H6": 0.41}, "work_function_eV": {"the_layer_alone": 3.74, "with_it": 3.47}, "wavenumbers_cm-1": "542i 164 198 211 395 415 555 567 840 905 915 960 1400 1436 3252 3274 3424 3432", "to_the_nearest_spectators_Å": ["H2–O(l) 1.98", "H3–H(l) 1.99", "H6–O(l) 2.04"], "structure_Å": "N1 0.00 0.00 2.01; H2 0.93 0.09 2.46; H3 -0.69 -0.40 2.65; N4 -0.52 1.77 2.02; H5 0.16 2.22 2.63; H6 -1.44 1.67 2.49; Mo(s) 0.16 -0.57 -0.05; Mo(s) -0.66 2.08 -0.09; O(l) 2.51 0.88 1.58; H(l) -0.58 -2.31 3.17; O(l) -2.93 0.60 1.61"}}, "notes": ["Some of the clean face's values are from a cell of another width."], "doubts": ["The barrier to getting through the layer from the gas has no estimate here, and may be what limits this step."], "run_times": ["a search for a fragment's layers with the learned potential PET-MAD (212 atoms): 4,289 s on 16 vCPUs (AMD EPYC).", "anneals by molecular dynamics, and relaxations with a learned potential, and not DFT (156 atoms): 136 s on one shared H100.", "relaxations with a learned potential, and not DFT (156 atoms): 3 s on one shared H100.", "rev-vdW-DF2 relaxation of a slab in our DFT code, 4 runs (156 atoms): 498 to 811 s each on 16 vCPUs (AMD EPYC).", "a run of our DFT code that needed more memory, 3 runs (156 to 162 atoms): 304 to 345 s each on 16 vCPUs (AMD EPYC).", "rev-vdW-DF2 single point on a slab in our DFT code, with a search for lower electronic states, 3 runs (156 to 162 atoms): 371 to 485 s each on 32 vCPUs (AMD EPYC).", "a search for a fragment's poses with the learned potential PET-MAD (106 atoms): 119 s on 16 vCPUs (AMD EPYC).", "a search for a step's saddles with the learned potential PET-MAD, 2 runs (106 to 162 atoms): 995 to 3,353 s each on 16 vCPUs (AMD EPYC, Intel Xeon).", "a search for a fragment's poses among spectators with the learned potential PET-MAD (162 atoms): 1,137 s on 16 vCPUs (Intel Xeon).", "rev-vdW-DF2 search for a saddle and its ends in our DFT code, with the learned potential PET-MAD choosing the steps (162 atoms): 2,445 s on 16 vCPUs (AMD EPYC).", "r²SCAN+rVV10 single point on a slab in our DFT code, with a search for lower electronic states, 2 runs (156 to 162 atoms): 420 to 537 s each on 16 vCPUs (AMD EPYC, Intel Xeon).", "optB88-vdW single point on a slab in our DFT code, with a search for lower electronic states, 2 runs (156 to 162 atoms): 142 to 179 s each on 16 vCPUs (AMD EPYC).", "RPBE single point on a slab in our DFT code, with a search for lower electronic states, 2 runs (156 to 162 atoms): 117 to 149 s each on 16 vCPUs (AMD EPYC).", "rev-vdW-DF2 single point on a slab in our DFT code, with a search for lower electronic states (156 atoms): 78 s on 16 vCPUs (AMD EPYC).", "rev-vdW-DF2 force constants of an adsorbate by finite differences in our DFT code (162 atoms): 1,567 s on 16 vCPUs (AMD EPYC)."]}